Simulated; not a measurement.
{"formula": "CrSnTaO6", "space_group": "P-31c", "property": "band gap", "method": {"name": "HSE06, without phonons or spin–orbit coupling, but for the values that name the coupling", "program": "dft", "known_error": "In our tests on 44 magnetic insulators of 3d metals, HSE06 missed the measured gap, mostly an edge of absorption, by 0.7 eV on average, and was usually too wide."}, "notes": ["Whether the gap is direct is judged in the zone of the magnetic cell, which is twice as large as the crystal's primitive cell and folds its bands.", "Excitations within a partly filled d shell can absorb light far below this gap.", "That is with the moments along c, and is only an estimate, since a magnet's band edges may be other states in the two methods.", "The remaining notes are on the crystal's structure and ground state.", "r²SCAN+U can choose the wrong magnetic order, or give one to a crystal that really has none."], "values": {"band_gap_eV": 4.07, "gap_type": "indirect", "least_direct_gap_eV": 4.17, "band_gap_with_spin_orbit_eV": 4.06, "sizes_of_the_largest_moments_within_atomic_spheres_μB": {"Cr": 2.53}}, "structure": {"cell": {"a": 5.161, "c": 8.7}, "sites": [["Cr", "2b", 0, 0, 0], ["Sn", "2c", "1/3", "2/3", 0.25], ["Ta", "2d", "2/3", "1/3", 0.25], ["O", "12i", 0.0121, 0.3386, 0.6266]], "relaxed_in": "r²SCAN+U (U = 1 eV on Cr)", "starting_structure": "a calculated one from the Alexandria database"}, "ground_state": {"method": "r²SCAN+U", "program": "dft", "energy_above_hull_meV_per_atom": 177, "band_gap_eV": 2.75, "band_gap_with_spin_orbit_eV": 2.73, "magnetic_order": "antiferromagnetic"}, "notes_on_the_results": {"notes": ["The gap with spin–orbit coupling is HSE06's, less the 0.01 eV that the coupling takes from the gap in r²SCAN+U on this structure."]}, "run_times": {"this_property": ["HSE06 single point with band energies (36 atoms, 16 k-points, bands at 4 k-points, spin-polarised): 98 s on 16 vCPUs (AMD EPYC)."]}}